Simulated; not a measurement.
{"formula": "Na2Cr2TiS6", "space_group": "C2/m", "property": "effective masses", "method": {"name": "r²SCAN without spin–orbit coupling or phonons, as the bare bands' conductivity masses, averaged over each edge's carriers at 300 K", "program": "The DFT code and BoltzTraP2 26.3.1"}, "notes": ["A carrier's mass is the harmonic mean over directions.", "The distance to the next band is the least at one k-point, among the states within 0.1 eV of the edge.", "The moments are held in their order, which a real crystal may have lost at 300 K. Another order, even of nearly the same energy, can halve or double a heavy mass.", "The remaining notes are on the crystal's structure and ground state.", "r²SCAN can choose the wrong magnetic order, or give one to a crystal that really has none."], "caution": "Some of these results are doubtful; see the notes after them.", "structure": {"cell": {"a": 6.066, "b": 10.448, "c": 6.987, "beta": 106.52}, "sites": [["Na", "4g", 0, 0.1668, 0], ["Cr", "4h", 0, 0.3342, 0.5], ["Ti", "2c", 0, 0, 0.5], ["S", "4i", 0.2675, 0, 0.2967], ["S", "8j", 0.2343, 0.1683, 0.7006]], "relaxed_in": "r²SCAN", "starting_structure": "a calculated one from the Alexandria database"}, "values": {"electron_mass_mₑ": 3.6, "electron_masses_by_direction_mₑ": {"at 4° from a": 2.7, "along b": 2.7, "at 4° from the normal to the ab plane": 12}, "electron_density_of_states_mass_mₑ": 9.5, "effective_density_of_conduction_states_at_300_K_per_cm3": 7.3e+20, "distance_to_the_next_conduction_band_of_its_spin_eV": 0.0, "hole_mass_mₑ": 1.1, "hole_masses_by_direction_mₑ": {"along b": 0.61, "along a": 0.96, "normal to the ab plane": 33}, "hole_density_of_states_mass_mₑ": 2.4, "effective_density_of_valence_states_at_300_K_per_cm3": 9.4e+19, "distance_to_the_next_valence_band_of_its_spin_eV": 0.0}, "ground_state": {"method": "r²SCAN", "program": "dft", "energy_above_hull_meV_per_atom": 0, "magnetic_order": "antiferromagnetic"}, "notes_on_the_results": {"notes": ["The magnetic cell is twice as large as the crystal's primitive cell. That folds the bands, so the next band can be the same one, brought from another wavevector.", "The remaining notes are on the crystal's structure and ground state.", "Without a U, the gap in r²SCAN of a compound with moments on an open d shell can be several times too narrow."], "on_the_method": {"known_error": "We have no test on magnets or on bands as narrow as its electrons', whose masses depend strongly on the functional, and whose real carriers often hop as small polarons."}}, "run_times": {"this_property": ["r²SCAN single point with band energies, 6 runs (22 atoms, 96 k-points, spin-polarised): from 25 s (bands at 44 k-points) to 71 s (bands at 320 k-points) on 16 vCPUs (AMD EPYC), summing to 4.8 min.", "BoltzTraP2, band interpolation and Boltzmann transport (22 atoms, 18 bands, 664 irreducible k-points): 36 s on 4 vCPUs (Intel Xeon).", "Together these used 80 vCPU-minutes."]}}